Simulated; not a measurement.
{"formula": "La2PtO4", "space_group": "Cmce", "property": "band gap", "method": {"name": "HSE06, without phonons or spin–orbit coupling, but for the values that name the coupling", "program": "dft", "known_error": "We have no test on such crystals, and in our tests on nine compounds of Pd, Pt or Ir without moments, none an oxide, fluoride or chloride, HSE06 missed the measured gap by 0.3 eV on average, either way."}, "notes": ["The change that spin–orbit coupling makes to the gap is from HSE06 made self-consistent with it.", "Coordinates of k are in the reciprocal axes of the conventional cell."], "caution": "The crystal's structure or ground state is in some doubt; see the notes after the results.", "structure": {"cell": {"a": 13.118, "b": 5.709, "c": 5.706}, "sites": [["La", "8d", 0.3454, 0, 0], ["Pt", "4a", 0, 0, 0], ["O", "8e", 0.25, 0.2427, 0.25], ["O", "8f", 0, 0.1941, 0.6941]], "relaxed_in": "r²SCAN", "starting_structure": "a calculated one from the Alexandria database"}, "values": {"band_gap_eV": 1.95, "gap_type": "direct", "valence_top_at": "Γ", "conduction_bottom_at": "Γ", "least_direct_gap_eV": 1.95, "band_gap_with_spin_orbit_eV": 1.77, "least_direct_gap_with_spin_orbit_eV": 1.77}, "ground_state": {"method": "r²SCAN", "program": "dft", "energy_above_hull_meV_per_atom": 36, "band_gap_eV": 0.86, "band_gap_with_spin_orbit_eV": 0.73, "magnetic_order": "none"}, "notes_on_the_results": {"notes": ["The conduction bands are as low at the zone-boundary point k = (1, 0, 0), to within 0.01 eV.", "The remaining notes are on the crystal's structure and ground state.", "Learned potentials relaxed some other structures of this formula and put them higher, and DFT didn't calculate them, so one may still be lower."]}, "run_times": {"this_property": ["HSE06 single point with band energies, 2 runs (14 atoms): 13 s (3×3×3 k-mesh, bands at 2 k-points) and 35 s (90 k-points, bands at 3 k-points) on 16 vCPUs (AMD EPYC).", "HSE06+SOC single point with band energies (14 atoms, 3×3×3 k-mesh, bands at 2 k-points): 90 s on 16 vCPUs (AMD EPYC).", "Together these used 37 vCPU-minutes."]}}